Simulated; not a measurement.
{"formula": "SrSiTeO6", "space_group": "P312", "property": "surface energy and band edges", "of": {"face": "(0 0 0 1)", "termination": "half a plane of Sr, with 3 O at 1.68 Å beneath it as cut"}, "method": {"name": "r²SCAN on a slab, with HSE06 for the band edges that are marked so", "program": "dft", "known_error": "In our tests on ten faces, ionisation energies were on average 0.4 eV off in HSE06 and 0.8 in r²SCAN, and up to 1.1 and 1.7 too low (MgO), and seven faces' affinities 0.3 and 0.4 eV off on average, and up to 0.9 and 1.2; the surface energy is untested."}, "notes": ["The band edges are the crystal's own, and leave out the face's states in the gap.", "The cut leaves half of one plane on each side, and a face that ends in a whole plane can have very different values.", "The cut breaks 14.1 Sr–O (2.53 Å) bonds per nm², for the two new faces together.", "The slab is bare and stoichiometric. A learned potential (PET-OMat) chose its cut and starting positions, from which r²SCAN relaxed it, with its middle held. A reconstruction may have been missed.", "The values leave out spin–orbit coupling.", "The remaining notes are on the crystal's structure and ground state.", "The gap in r²SCAN is typically 20 to 30% too narrow, by our tests."], "values": {"surface_energy_J_per_m2": 1.15, "ionisation_energy_eV": 4.39, "electron_affinity_eV": 0.12, "ionisation_energy_hse06_eV": 5.19, "electron_affinity_hse06_eV": -0.23, "filled_surface_states_above_valence_top_eV": 0.29, "tensile_surface_stress_averaged_over_directions_N_per_m": -1.1, "outer_atoms_move_out_from_slab_middle_A": {"Sr": -0.43}}, "structure": {"cell": {"a": 4.952, "c": 5.44}, "sites": [["Sr", "1a", 0, 0, 0], ["Si", "1d", "1/3", "2/3", 0.5], ["Te", "1f", "2/3", "1/3", 0.5], ["O", "6l", 0.0187, 0.3912, 0.6915]], "relaxed_in": "r²SCAN", "starting_structure": "a calculated one, made by putting other elements into a structure from the Materials Project or the Crystallography Open Database and relaxing it with the learned potential PET-OMat", "slab": {"atoms": 72, "thickness_A": 21.8, "surface_cell": {"a": 4.95, "b": 8.58, "gamma": 90.0}}}, "ground_state": {"method": "r²SCAN", "program": "dft", "energy_above_hull_meV_per_atom": 9, "magnetic_order": "none"}, "run_times": {"this_property": ["The learned potential PET-OMat, first guess at the structure, which DFT may not use (9 atoms): 9 s on 4 vCPUs (Intel Xeon).", "The learned potential PET-OMat, screening and relaxations of candidate slabs, 5 runs (at most 128 atoms): from 87 s (1 face) to 11 min (13 faces) on 16 vCPUs, summing to 20 min.", "r²SCAN single point, 11 runs: from 13 s (54 atoms, 6 k-points, cell with vacuum) to 2.6 min (90 atoms, 60 k-points, cell with vacuum) on 16 vCPUs (AMD EPYC), summing to 9.7 min.", "r²SCAN single point, 4 runs: from 13 s (9 atoms, 120 k-points) to 38 s (54 atoms, 4 k-points, cell with vacuum) on 4 vCPUs (AMD EPYC), summing to 1.7 min.", "r²SCAN single point, 5 runs: from 9 s (9 atoms, 126 k-points) to 2.4 min (9 atoms, 1,760 k-points) on 4 vCPUs, summing to 4.6 min.", "r²SCAN relaxation in a fixed cell, 5 runs (cell with vacuum): from 31 s (72 atoms, 6 k-points, 6 steps) to 1.8 min (81 atoms, 6 k-points, 8 steps) on 16 vCPUs, summing to 4.1 min.", "r²SCAN single point with band energies, 3 runs (cell with vacuum): from 74 s (72 atoms, 15 k-points, bands at 22 k-points) to 79 s (81 atoms, 9 k-points, bands at 16 k-points) on 16 vCPUs (AMD EPYC), summing to 3.8 min.", "r²SCAN single point with band energies, 2 runs (9 atoms, bands at 1 k-point): 5 s (4×4×4 k-mesh) and 7 s (81 k-points) on 4 vCPUs (AMD EPYC).", "HSE06 single point with band energies (9 atoms, 4×4×4 k-mesh, bands at 3 k-points): 11 s on 16 vCPUs (AMD EPYC).", "HSE06 single point, 3 runs (cell with vacuum): from 65 s (54 atoms, 4 k-points) to 94 s (54 atoms, 6 k-points) on 16 vCPUs, summing to 3.8 min.", "r²SCAN relaxation in a fixed cell (45 atoms, 6 k-points, cell with vacuum, 7 steps): 2.0 min on 4 vCPUs (Intel Xeon).", "Together these used 12 vCPU-hours.", "These runs were for 5 cuts of its faces together."]}}